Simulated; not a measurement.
{"formula": "K2Au2Se3", "space_group": "C2/c", "property": "electric field gradients and quadrupole couplings", "method": {"name": "r²SCAN+rVV10", "program": "dft", "known_error": "These runs use's own PAW data, which differ from the ground state's."}, "notes": ["The gradients are for atoms at rest. Vzz is the tensor's principal value of largest size. A coupling is the size of eQVzz/h, for the isotope's tabulated quadrupole moment Q (Stone, IAEA, INDC(NDS)-0833, 2021). A site's number counts its element's sites in the structure's order.", "Spin–orbit coupling is left out, which can move the gradients at and beside Au. In our tests it moved some heavy elements' by next to nothing, and Bi's in Bi₂Se₃ by over half.", "The remaining notes are on the crystal's structure and ground state.", "The gap in r²SCAN+rVV10 is typically 20 to 30% too narrow, by our tests."], "structure": {"cell": {"a": 9.466, "b": 12.434, "c": 6.88, "beta": 91.79}, "sites": [["K", "8f", 0.2507, 0.1122, 0.3615], ["Au", "8f", 0.074, 0.2165, 0.9623], ["Se", "4e", 0, 0.929, 0.25], ["Se", "8f", 0.1192, 0.3643, 0.1855]], "relaxed_in": "r²SCAN+rVV10", "starting_structure": "a guess, made by putting other elements into another crystal's structure, and relaxing or resizing it with learned potentials"}, "values": {"sites": {"K": {"Vzz_1e21_V_per_m2": -0.53, "asymmetry": 0.5, "isotope": "39K", "quadrupole_coupling_size_MHz": 0.773, "highest_NQR_line_MHz": 0.402}, "Au": {"Vzz_1e21_V_per_m2": -49.8, "asymmetry": 0.02, "Vzz_axis": "towards a neighbouring Se", "isotope": "197Au", "quadrupole_coupling_size_MHz": 659, "highest_NQR_line_MHz": 329}, "Se1": {"Vzz_1e21_V_per_m2": -24.4, "asymmetry": 0.01}, "Se2": {"Vzz_1e21_V_per_m2": 47.6, "asymmetry": 0.73}}}, "ground_state": {"method": "r²SCAN+rVV10", "program": "dft", "energy_above_hull_meV_per_atom": 51, "magnetic_order": "none"}, "notes_on_the_results": {"notes": ["Among the atoms of Au, Vzz lies along 2 different directions.", "By Löwdin's projections in the DFT code, Au's d orbitals hold 9.71 electrons, and dxy + dx²−y² − (dxz + dyz)/2 − dz² is +0.23, with z along the axis of Vzz. These counts move charge from anions to cations, so they compare only between sites with like neighbours, and to about 0.03 electron. A positive imbalance makes Vzz more positive, but uneven p orbitals, which aren't counted, often outweigh it.", "The gradient at Au is less sure than the known error says. Those of linear gold(I) were 11 to 38% too small, and those of square-planar gold(III) up to 1.9 mm/s off, most of all where the measured one is near zero."]}, "run_times": {"this_property": ["r²SCAN+rVV10 single point with electric field gradients (14 atoms, 96 k-points): 40 s on 4 vCPUs (Intel Xeon).", "r²SCAN+rVV10 single point (14 atoms, 96 k-points): 19 s on 16 vCPUs (Intel Xeon).", "Together these used 7.7 vCPU-minutes."]}}